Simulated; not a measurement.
{"formula": "LaFeO3", "space_group": "Pnma", "property": "electronic permittivity and Born charges", "method": {"name": "HSE06 perturbation theory, with the ions held, on the structure from r²SCAN+U (U = 2.5 eV on Fe), in its magnetic order", "program": "dft", "known_error": "In our tests of HSE06 on 15 magnetic insulators, beside four in which it gave no value or didn't finish, the electronic permittivity was typically 6% from the measured one, and no crystal's mean error was much over 10%, except in two compounds of Eu, whose values were 20 and 51% too high."}, "notes": ["The indices and the reflectance, at normal incidence, hold well below the gap and above the vibrations, and the polarisability is by Clausius and Mossotti's relation. A single permittivity is a mean over directions, and the single index and the reflectance follow from the mean electronic permittivity. The principal indices are listed lowest first, and the birefringence is their spread.", "Tensors have x along a and y in the plane of a and b, and a Born tensor is that of the atom at its site's listed position, with a row for each direction of the field. An element's sites are numbered in the structure's order.", "The structure's stability wasn't tested in HSE06.", "The remaining notes are on the crystal's structure and ground state.", "In our tests on oxides, the gap in r²SCAN with a U missed measured ones by 0.5 eV on average, and was about as often too wide as too narrow.", "r²SCAN+U can choose the wrong magnetic order, or give one to a crystal that really has none."], "values": {"electronic_permittivity": 5.23, "refractive_index": 2.29, "principal_refractive_indices": [2.274, 2.282, 2.305], "birefringence": 0.031, "reflectance_below_the_gap": 0.153, "electronic_polarisability_Å3_per_formula_unit": 8.53, "electronic_permittivity_tensor": [[5.21, 0, 0], [0, 5.17, 0], [0, 0, 5.31]], "born_charges_e": [{"site": "La", "mean": 4.21, "tensor": [[4.16, 0, 0.17], [0, 4.08, 0], [0.28, 0, 4.41]]}, {"site": "Fe", "mean": 4.06, "tensor": [[4.02, -0.1, 0.03], [-0.03, 4.07, 0.03], [0.1, 0.11, 4.11]]}, {"site": "O1", "mean": -2.76, "tensor": [[-2.23, 0, -0.19], [0, -3.43, 0], [-0.18, 0, -2.64]]}, {"site": "O2", "mean": -2.76, "tensor": [[-2.98, 0.1, 0.52], [0.14, -2.36, 0], [0.51, -0.02, -2.94]]}]}, "structure": {"cell": {"a": 5.588, "b": 7.869, "c": 5.557}, "sites": [["La", "4c", 0.0328, 0.25, 0.4928], ["Fe", "4a", 0, 0, 0], ["O", "4c", 0.4838, 0.25, 0.5769], ["O", "8d", 0.2154, 0.541, 0.716]], "relaxed_in": "r²SCAN+U (U = 2.5 eV on Fe)", "starting_structure": "a measured one from the Crystallography Open Database"}, "ground_state": {"method": "r²SCAN+U", "program": "dft", "energy_above_hull_meV_per_atom": 0, "magnetic_order": "antiferromagnetic"}, "run_times": {"this_property": ["HSE06 single point (20 atoms, 24 k-points, spin-polarised): 35 s on 16 vCPUs (AMD EPYC).", "HSE06 DFPT permittivity and Born charges with their ground state (20 atoms, 24 k-points, spin-polarised): 12 min on 32 vCPUs (AMD EPYC).", "Together these used 6.3 vCPU-hours."]}}